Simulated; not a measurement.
{"formula": "CaSiO3", "space_group": "P2_1/c", "property": "point defect", "of": {"defect": "P on Si's site", "site": ["Si", "4e", 0.2306, 0.1584, 0.9075]}, "method": {"name": "r²SCAN supercell at one k-point, searched from several starting structures in PBEsol, corrected for its size, and set against HSE06's band edges", "program": "VASP 6.6.1, with our DFT code for the band edges and the permittivity, and pydefect 0.10.1 for the correction", "known_error": "Twenty donors' levels were 0.15 eV from measured ones on average, but the seven deeper than 0.1 eV were 0.4 off and the worst 1.4; formation energies were 0.5 eV off for Schottky and Frenkel pairs, nearly all in halides, and a like calculation of neutral oxygen vacancies was 0.8 eV off."}, "notes": ["The remaining notes are on the crystal's structure and ground state.", "The gap in r²SCAN is typically 20 to 30% too narrow, by our tests."], "caution": "Some of these results are doubtful; see the notes after them.", "values": {"host_band_gap_eV": 6.71, "stable_charges": [1, -1], "transition_levels": [{"charges": "+1/-1", "above_valence_band_eV": 5.16, "below_conduction_band_eV": 1.55}], "formation_energy_with_fermi_level_at_valence_band_top_eV": {"+1": -3.2, "-1": 7.12}, "formation_energy_with_fermi_level_in_mid_gap_eV": 0.16, "growth_for_these_energies": {"favours_the_defect": "most", "chemical_potentials_from_elements_at_0_K_eV": {"P": 0.0, "Si": -1.53}, "in_equilibrium_with": ["elemental P", "solid SiO₂ from the Materials Project", "solid Ca₃(PO₄)₂ from the Materials Project"]}}, "structure": {"cell": {"a": 7.075, "b": 7.32, "c": 15.417, "beta": 95.51}, "sites": [["Ca", "4e", 0.0289, 0.1246, 0.2527], ["Ca", "4e", 0.2601, 0.6266, 0.5998], ["Ca", "4e", 0.2632, 0.1218, 0.602], ["Si", "4e", 0.2306, 0.1584, 0.9075], ["Si", "4e", 0.2306, 0.5924, 0.9076], ["Si", "4e", 0.4434, 0.6238, 0.3015], ["O", "4e", 0.0346, 0.6392, 0.8494], ["O", "4e", 0.0358, 0.1124, 0.8479], ["O", "4e", 0.2337, 0.1223, 0.0092], ["O", "4e", 0.2369, 0.6278, 0.0099], ["O", "4e", 0.2725, 0.1242, 0.39], ["O", "4e", 0.2997, 0.6238, 0.2144], ["O", "4e", 0.3299, 0.1253, 0.201], ["O", "4e", 0.4063, 0.6967, 0.8644], ["O", "4e", 0.4076, 0.0556, 0.8642]], "relaxed_in": "r²SCAN", "starting_structure": "a measured one from the Crystallography Open Database"}, "ground_state": {"method": "r²SCAN", "program": "our DFT code", "energy_above_hull_meV_per_atom": 0, "magnetic_order": "none"}, "notes_on_the_results": {"notes": ["Charges from +1 to −1 were calculated, in a supercell of 120 atoms whose images lie 10.2 Å apart. There, at one mean-value k-point, away from Γ, VASP relaxed 14 defect structures with PBEsol, and then, with r²SCAN, the best at each charge that the defect held. A relaxation stops, often at its first step in the second functional, once it is predicted to gain under 4 meV more in the first or 8 meV in the second, and that gain is counted. One that runs out of steps may have up to 50 meV left. The size correction (after Kumagai and Oba) uses a static permittivity of 6.8 to 7.3 by axis. Of three sites it is on the one that is lowest at a charge of +1, by 0.13 and 0.14 eV in PBEsol. Its other charges were started only there, and on another site its levels may differ.", "Aligned by the mean electrostatic potential, HSE06's valence-band top lies 0.81 eV below r²SCAN's, and its conduction-band bottom 0.30 eV above r²SCAN's, whose gap is 5.60 eV with the supercell's settings. Unless it is said below, a deep level stays put while those edges move, so its depth changes by that edge's shift.", "The level (+1/−1) takes more than one electron at once (negative U), and there the charge 0 lies 0.11 eV higher with its electron self-trapped (and its self-interaction taken out).", "At a charge of +1, it has 4 O at 1.50 to 1.57 Å, where Si had 4 O at 1.59 to 1.66 Å. At a charge of −1, it has 3 O at 1.54 to 1.67 Å, where Si had 4 O at 1.59 to 1.66 Å (of which 1 O is now 2.98 Å away), and lies 1.3 Å off the site.", "The following capture's numbers are only for information, and aren't settled, since one of its two states is never stable. At a charge of 0 the defect can capture a hole from the valence-band top, which frees 5.26 eV. The atoms then move, by 2.9 amu^½ Å in mass-weighted distance, and give 3.06 eV to phonons, so the emission peaks at 2.20 eV. Of that relaxation, 0.34 eV is the correction for the cell's size, mostly for the ions' polarisation beyond it. The motion and its forces are only those within the cell. By the forces that set off that motion, the phonons' mean energy is 72 meV, and so the Huang–Rhys factor is 42. That makes the band 1.11 eV wide at half its height in the cold, and 1.18 eV at 300 K. The two states' parabolas cross 0.40 eV up, which is the classical barrier to capture without light. Any error in HSE06's gap passes into these energies. This capture is at the level (+1/0), 5.26 eV above the valence-band top and 1.44 eV below the conduction-band bottom. That isn't among the levels above, since the state at a charge of 0 misses being stable by 0.11 eV where it comes nearest. In that state the electron traps itself. 31% of its orbital is on one P, with 60% in all on three O nearby. The P's 4 bonds to O, of 1.50 to 1.57 Å, lengthen by between 0.06 and 0.16 Å. The P moves 0.31 Å relative to those neighbours.", "With the Fermi level at the valence-band top, the formation energy is 2.07 eV at a charge of 0. By these runs that charge is never stable.", "O₂ is taken as no richer than at 1000 K and 1 bar, and all else is at 0 K. With the Fermi level less than 3.20 eV above the valence-band top its energy is below zero, so it would form until it had pushed the Fermi level back.", "Only the nearest neighbours are listed, so longer bonds may be left out. HSE06 often makes so wide a gap too narrow, by a few tenths of an eV or, in the widest, by over 2 eV, so levels may lie further from one edge or both than is given, and one just inside the true gap may be missed. The edges' error also passes into the formation energies of charged states, and of those with a shallow or localised carrier."]}, "run_times": {"this_property": ["Our DFT code, r²SCAN single point (60 atoms, 18 k-points): 12 s on 16 vCPUs (AMD EPYC).", "Our DFT code, HSE06 single point with band energies (60 atoms, 8 k-points, bands at 1 k-point): 2.9 min on 32 vCPUs (AMD EPYC).", "Our DFT code, r²SCAN single point with band energies (60 atoms, 24 k-points, bands at 4 k-points): 21 s on 16 vCPUs (AMD EPYC).", "Our DFT code, r²SCAN DFPT Γ-point phonons, permittivity and Born charges with their ground state (60 atoms, 18 k-points, further k-points of its own for the field's response): 5.3 min on 16 vCPUs (AMD EPYC).", "pydefect, finite-size charge corrections, 18 runs: 2 to 4 s each on 4 vCPUs, summing to 51 s.", "Its runs, timed or not, include those on the perfect crystal, and any on an element, but not those behind its hull of competing phases."]}}